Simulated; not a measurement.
{"series": "Core levels of the products of the adsorption of the carboxylic acids, RCOOH, on amorphous SiO₂ with 4.1 Si–CH₃ per nm²", "what_changes": "the group R", "about": "These values are gathered from the members' own records, and the series may have further members that aren't given here. A pair of members is compared in the methods that have both. The methods disagree on it if two put it in opposite orders, each by more than any stated margin, and it's otherwise too close to tell if one is within that margin. Signs are counted likewise. A percentage is null where the mean size is within the margin. Agreement between methods doesn't show that they're right.", "quantities": [{"quantity": "O 1s binding energy from the clean face's vacuum level, in eV", "methods_and_checks": ["Plane-wave PAW DFT in VASP 6.6.1, as the difference of total energies with and without a core hole, corrected on a surface for the hole's periodic images. Each functional takes the same structure, which r²SCAN+rVV10 in our DFT code relaxed, mostly from a learned potential's proposal. Each element's binding energies are tied to one measured line, so the functionals' agreement on their size shows little, and it's their changes between members that test them. The runs have a frozen core, and on our test molecules r²SCAN's 2p shifts of Al, Si, P and S were on average 6 to 7% larger than all-electron PySCF's, by up to 0.6 eV, and some metals' were off by as large a share or more. A small shift whose initial- and final-state parts nearly cancel can be off by a larger one. A member with unlike atoms of an element gives the sort that its note names. Unless the quantity names an element, that atom can be of another element from one member to the next, as the one that binds comes first. Outside metals each face has its own zero, its vacuum level, so a change of binding energy between faces includes that of their potentials, and spectra wouldn't show it as it stands. Members can differ in their site and coverage, and their own records have the known errors."], "members": [{"member": "HCOOH", "note": "1s of O in CH2O2, bonded to C, and to Si of the surface; its sort is unchecked against measurements", "r²SCAN": 537.4, "HSE06": 537.4, "PBEsol": 537.44}, {"member": "AcOH", "note": "1s of O in C2H4O2, bonded to C, and to Si of the surface; its sort is unchecked against measurements", "r²SCAN": 536.73, "HSE06": 536.71, "PBEsol": 536.79}, {"member": "EtCOOH", "note": "1s of O in C3H6O2, bonded to C, and to Si of the surface; its sort is unchecked against measurements", "r²SCAN": 537.01, "HSE06": 537.0, "PBEsol": 537.05}, {"member": "tBuCOOH", "note": "1s of O in C5H10O2, bonded to C, and to Si of the surface; its sort is unchecked against measurements", "r²SCAN": 536.79, "HSE06": 536.76, "PBEsol": 536.84}], "agreement": {"margin": 0.1, "all methods": {"on_each_member's_sign": {"agree": 4, "disagree": 0}, "on_each_pair's_order": {"agree": 5, "disagree": 0, "too_close_to_tell": 1}}, "HSE06 against r²SCAN": {"on_each_member's_sign": {"agree": 4, "disagree": 0}, "on_each_pair's_order": {"agree": 5, "disagree": 0, "too_close_to_tell": 1}, "mean_difference": -0.015, "mean_absolute_difference_as_percent_of_the_mean_size": 0.0, "mean_absolute_difference_in_changes_between_members_as_percent_of_their_mean_size": 4.5}, "PBEsol against r²SCAN": {"on_each_member's_sign": {"agree": 4, "disagree": 0}, "on_each_pair's_order": {"agree": 5, "disagree": 0, "too_close_to_tell": 1}, "mean_difference": 0.0475, "mean_absolute_difference_as_percent_of_the_mean_size": 0.0, "mean_absolute_difference_in_changes_between_members_as_percent_of_their_mean_size": 3.1}}}, {"quantity": "shift of the named atom's line from the free molecule's, in eV", "methods_and_checks": ["Plane-wave PAW DFT in VASP 6.6.1, as the difference of total energies with and without a core hole, corrected on a surface for the hole's periodic images. Each functional takes the same structure, which r²SCAN+rVV10 in our DFT code relaxed, mostly from a learned potential's proposal. Each element's binding energies are tied to one measured line, so the functionals' agreement on their size shows little, and it's their changes between members that test them. The runs have a frozen core, and on our test molecules r²SCAN's 2p shifts of Al, Si, P and S were on average 6 to 7% larger than all-electron PySCF's, by up to 0.6 eV, and some metals' were off by as large a share or more. A small shift whose initial- and final-state parts nearly cancel can be off by a larger one. A member with unlike atoms of an element gives the sort that its note names. Unless the quantity names an element, that atom can be of another element from one member to the next, as the one that binds comes first. Outside metals each face has its own zero, its vacuum level, so a change of binding energy between faces includes that of their potentials, and spectra wouldn't show it as it stands. Members can differ in their site and coverage, and their own records have the known errors."], "members": [{"member": "HCOOH", "note": "1s of O in CH2O2, bonded to C, and to Si of the surface; counted from free HCOOH's O bonded to C; its sort is unchecked against measurements", "PBEsol": -1.53}, {"member": "AcOH", "note": "1s of O in C2H4O2, bonded to C, and to Si of the surface; counted from free AcOH's O bonded to C; its sort is unchecked against measurements", "HSE06": -1.49, "PBEsol": -1.47}, {"member": "EtCOOH", "note": "1s of O in C3H6O2, bonded to C, and to Si of the surface; counted from free EtCOOH's O bonded to C; its sort is unchecked against measurements", "HSE06": -1.06, "PBEsol": -1.07}, {"member": "tBuCOOH", "note": "1s of O in C5H10O2, bonded to C, and to Si of the surface; counted from free tBuCOOH's O bonded to C; its sort is unchecked against measurements", "HSE06": -1.08, "PBEsol": -1.07}]}, {"quantity": "C 1s binding energy from the clean face's vacuum level, in eV", "methods_and_checks": ["Plane-wave PAW DFT in VASP 6.6.1, as the difference of total energies with and without a core hole, corrected on a surface for the hole's periodic images. Each functional takes the same structure, which r²SCAN+rVV10 in our DFT code relaxed, mostly from a learned potential's proposal. Each element's binding energies are tied to one measured line, so the functionals' agreement on their size shows little, and it's their changes between members that test them. The runs have a frozen core, and on our test molecules r²SCAN's 2p shifts of Al, Si, P and S were on average 6 to 7% larger than all-electron PySCF's, by up to 0.6 eV, and some metals' were off by as large a share or more. A small shift whose initial- and final-state parts nearly cancel can be off by a larger one. A member with unlike atoms of an element gives the sort that its note names. Unless the quantity names an element, that atom can be of another element from one member to the next, as the one that binds comes first. Outside metals each face has its own zero, its vacuum level, so a change of binding energy between faces includes that of their potentials, and spectra wouldn't show it as it stands. Members can differ in their site and coverage, and their own records have the known errors."], "members": [{"member": "HCOOH", "note": "1s of C in CH2O2, bonded to H and 2 O, and to C of the surface; its sort is unchecked against measurements", "r²SCAN": 293.25, "HSE06": 293.33, "PBEsol": 293.16}, {"member": "AcOH", "note": "1s of C in C2H4O2, bonded to 2 O and C, and to C of the surface; its sort is unchecked against measurements", "r²SCAN": 292.82, "HSE06": 292.93, "PBEsol": 292.79}, {"member": "EtCOOH", "note": "1s of C in C3H6O2, bonded to 2 O and C, and to C of the surface; its sort is unchecked against measurements", "r²SCAN": 293.07, "HSE06": 293.2, "PBEsol": 293.05}, {"member": "tBuCOOH", "note": "1s of C in C5H10O2, bonded to 2 O and C, and to C of the surface; its sort is unchecked against measurements", "r²SCAN": 292.78, "HSE06": 292.9, "PBEsol": 292.76}], "agreement": {"margin": 0.1, "all methods": {"on_each_member's_sign": {"agree": 4, "disagree": 0}, "on_each_pair's_order": {"agree": 5, "disagree": 0, "too_close_to_tell": 1}}, "HSE06 against r²SCAN": {"on_each_member's_sign": {"agree": 4, "disagree": 0}, "on_each_pair's_order": {"agree": 5, "disagree": 0, "too_close_to_tell": 1}, "mean_difference": 0.11, "mean_absolute_difference_as_percent_of_the_mean_size": 0.0, "mean_absolute_difference_in_changes_between_members_as_percent_of_their_mean_size": 9.6}, "PBEsol against r²SCAN": {"on_each_member's_sign": {"agree": 4, "disagree": 0}, "on_each_pair's_order": {"agree": 5, "disagree": 0, "too_close_to_tell": 1}, "mean_difference": -0.04, "mean_absolute_difference_as_percent_of_the_mean_size": 0.0, "mean_absolute_difference_in_changes_between_members_as_percent_of_their_mean_size": 13.3}}}, {"quantity": "shift from the substrate's own line, of a surface atom that the species has changed, in eV", "methods_and_checks": ["Plane-wave PAW DFT in VASP 6.6.1, as the difference of total energies with and without a core hole, corrected on a surface for the hole's periodic images. Each functional takes the same structure, which r²SCAN+rVV10 in our DFT code relaxed, mostly from a learned potential's proposal. Each element's binding energies are tied to one measured line, so the functionals' agreement on their size shows little, and it's their changes between members that test them. The runs have a frozen core, and on our test molecules r²SCAN's 2p shifts of Al, Si, P and S were on average 6 to 7% larger than all-electron PySCF's, by up to 0.6 eV, and some metals' were off by as large a share or more. A small shift whose initial- and final-state parts nearly cancel can be off by a larger one. A member with unlike atoms of an element gives the sort that its note names. Unless the quantity names an element, that atom can be of another element from one member to the next, as the one that binds comes first. Outside metals each face has its own zero, its vacuum level, so a change of binding energy between faces includes that of their potentials, and spectra wouldn't show it as it stands. Members can differ in their site and coverage, and their own records have the known errors."], "members": [{"member": "HCOOH", "note": "2p3/2 of surface Si bonded to 3 O, and to O of the species; its sort is unchecked against measurements", "r²SCAN": -0.09, "HSE06": -0.07, "PBEsol": -0.09}, {"member": "AcOH", "note": "2p3/2 of surface Si bonded to 2 O and C, and to O of the species; its sort is unchecked against measurements", "r²SCAN": -1.02, "HSE06": -1.01, "PBEsol": -0.94}, {"member": "EtCOOH", "note": "2p3/2 of surface Si bonded to 3 O, and to O of the species; its sort is unchecked against measurements", "r²SCAN": -0.21, "HSE06": -0.19, "PBEsol": -0.19}, {"member": "tBuCOOH", "note": "2p3/2 of surface Si bonded to 2 O and C, and to O of the species; its sort is unchecked against measurements", "r²SCAN": -1.08, "HSE06": -1.07, "PBEsol": -0.99}], "agreement": {"margin": 0.1, "all methods": {"on_each_member's_sign": {"agree": 3, "disagree": 0, "too_close_to_tell": 1}, "on_each_pair's_order": {"agree": 4, "disagree": 0, "too_close_to_tell": 2}}, "HSE06 against r²SCAN": {"on_each_member's_sign": {"agree": 3, "disagree": 0, "too_close_to_tell": 1}, "on_each_pair's_order": {"agree": 5, "disagree": 0, "too_close_to_tell": 1}, "mean_difference": 0.015, "mean_absolute_difference_as_percent_of_the_mean_size": 2.5, "mean_absolute_difference_in_changes_between_members_as_percent_of_their_mean_size": 1.1}, "PBEsol against r²SCAN": {"on_each_member's_sign": {"agree": 3, "disagree": 0, "too_close_to_tell": 1}, "on_each_pair's_order": {"agree": 4, "disagree": 0, "too_close_to_tell": 2}, "mean_difference": 0.0475, "mean_absolute_difference_as_percent_of_the_mean_size": 7.9, "mean_absolute_difference_in_changes_between_members_as_percent_of_their_mean_size": 8.7}}}]}